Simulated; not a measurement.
{"formula": "Ba2ScTaO6", "space_group": "Fm-3m", "property": "infrared spectrum", "method": {"name": "r²SCAN, from the harmonic vibrations at Γ and the Born charges", "program": "dft", "known_error": "In our tests of r²SCAN on 200 measured infrared and Raman lines of 41 crystals, half of the frequencies were within 1.6% and nine in ten within 7%, soft ones worst, but no intensity was compared with a measurement."}, "notes": ["By symmetry, the optical modes are A1g + Eg + 2T2g, seen in Raman spectra alone; 4T1u, seen in infrared spectra alone; and T1g + T2u, seen in neither.", "Only a few kinds of bond are examined in naming a mode's motion, so it may also stretch others.", "The lines are at their harmonic, transverse frequencies. Stability away from Γ wasn't calculated. Intensities are areas, averaged over directions and for a mole of the formula as it's written. A relative one has the largest as 100, and is null where symmetry forbids the line. Only the main shares of the kinetic energy are given.", "The values leave out spin–orbit coupling.", "The remaining notes are on the crystal's structure and ground state.", "In a wide-gap oxide of Ti, V, Nb, Ta, Mo or W, the gap in r²SCAN is typically 0 to 15% below the measured edge of absorption, by our tests."], "structure": {"cell": {"a": 8.237}, "sites": [["Ba", "8c", 0.25, 0.25, 0.25], ["Sc", "4a", 0, 0, 0], ["Ta", "4b", 0.5, 0.5, 0.5], ["O", "24e", 0.2574, 0, 0]], "relaxed_in": "r²SCAN", "starting_structure": "a calculated one from the Materials Project"}, "values": {"infrared_active_lines": 4, "strongest_line_cm-1": 215, "its_intensity_km_per_mol": 8792, "total_intensity_km_per_mol": 13227, "highest_polar_longitudinal_frequency_cm-1": 693, "lines": [{"frequency_cm-1": 112, "symmetry": "T1g", "relative_intensity": null, "raman_active": false, "kinetic_energy": "O 100%"}, {"frequency_cm-1": 116, "symmetry": "T2g", "relative_intensity": null, "raman_active": true, "kinetic_energy": "Ba 100%"}, {"frequency_cm-1": 127, "symmetry": "T1u", "relative_intensity": 15, "raman_active": false, "kinetic_energy": "Ba 53%, Ta 23%, O 22%"}, {"frequency_cm-1": 215, "symmetry": "T1u", "relative_intensity": 100, "raman_active": false, "kinetic_energy": "O 60%, Ta 22%, Sc 16%"}, {"frequency_cm-1": 244, "symmetry": "T2u", "relative_intensity": null, "raman_active": false, "kinetic_energy": "O 100%"}, {"frequency_cm-1": 316, "symmetry": "T1u", "relative_intensity": 1, "raman_active": false, "kinetic_energy": "Sc 73%, Ta 23%"}, {"frequency_cm-1": 405, "symmetry": "T2g", "relative_intensity": null, "raman_active": true, "kinetic_energy": "O 100%"}, {"frequency_cm-1": 520, "symmetry": "T1u", "relative_intensity": 34, "raman_active": false, "kinetic_energy": "O 99%", "motion": "stretches Ta–O and Sc–O"}, {"frequency_cm-1": 537, "symmetry": "Eg", "relative_intensity": null, "raman_active": true, "kinetic_energy": "O 100%", "motion": "stretches Ta–O and Sc–O"}, {"frequency_cm-1": 812, "symmetry": "A1g", "relative_intensity": null, "raman_active": true, "kinetic_energy": "O 100%", "motion": "stretches Ta–O and Sc–O"}]}, "ground_state": {"method": "r²SCAN", "program": "dft", "energy_above_hull_meV_per_atom": 0, "magnetic_order": "none"}, "notes_on_the_results": {"notes": ["The Born charges, as means over directions and each element's atoms, are 2.74 for Ba, 4.85 for Sc, 6.84 for Ta and −2.86 for O. A line's dipole needn't follow from the mean Born charges, since their principal values run from −4.59 to −2.00 for O. A flat surface's strongest phonon polariton, at which the permittivity is −1, lies at 653 cm⁻¹, and most of its motion is that of lines of higher frequency than the one at 215 cm⁻¹."]}, "run_times": {"this_property": ["r²SCAN DFPT Γ-point phonons, permittivity and Born charges with their ground state (10 atoms, 4×4×4 k-mesh, further k-points of its own for the field's response): 33 s on 4 vCPUs (AMD EPYC)."]}}